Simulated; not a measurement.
{"formula": "Ca3Zr2O7", "space_group": "Cmcm", "property": "spin–orbit splittings at the band edges", "method": {"name": "r²SCAN with spin–orbit coupling", "program": "dft", "known_error": "In our tests on 11 semiconductors with no atom heavier than tellurium, r²SCAN's split-off energies were typically 5% under the measured ones (in Carrier and Wei, arXiv:cond-mat/0403409), while its gaps are usually too narrow, and its spin splittings have had only one test against measurement (Sakano et al., arXiv:1205.3005)."}, "notes": ["The bands, and so the gap, were made self-consistent with spin–orbit coupling, with no atom moved.", "The crystal has an inversion, which with time reversal keeps every level twofold, so no band's spins are split.", "The remaining notes are on the crystal's structure and ground state.", "The gap in r²SCAN is typically 20 to 30% too narrow, by our tests."], "caution": "The crystal's structure or ground state is in some doubt; see the notes after the results.", "values": {"r²SCAN_gap_without_the_coupling_eV": 4.06, "r²SCAN_gap_with_the_coupling_eV": 4.06, "valence_top_at": "Γ", "conduction_bottom_at": "Γ", "valence_spin_splitting_meV": 0, "valence_spin_splitting_coefficient_α_eV_Å": 0, "conduction_spin_splitting_meV": 0, "conduction_spin_splitting_coefficient_α_eV_Å": 0}, "structure": {"cell": {"a": 19.847, "b": 5.753, "c": 5.738}, "sites": [["Ca", "4c", 0, 0.2217, 0.25], ["Ca", "8g", 0.1923, 0.2435, 0.25], ["Zr", "8g", 0.1014, 0.745, 0.25], ["O", "4c", 0, 0.6296, 0.25], ["O", "8e", 0.0763, 0, 0], ["O", "8e", 0.3726, 0, 0], ["O", "8g", 0.2008, 0.8529, 0.25]], "relaxed_in": "r²SCAN", "starting_structure": "a calculated one from the Materials Project"}, "ground_state": {"method": "r²SCAN", "program": "dft", "energy_above_hull_meV_per_atom": 61, "magnetic_order": "none"}, "notes_on_the_results": {"notes": ["Without the coupling, neither edge is a threefold level that lies clear of the other bands, so no split-off energy is given.", "The remaining notes are on the crystal's structure and ground state.", "Another structure of this formula, one built by analogy in space group Cmc2_1, lies 37 meV per atom below the crystal."]}, "run_times": {"this_property": ["r²SCAN+SOC single point with band energies (24 atoms, 32 k-points, with a search for the band edges over many further k-points): 26 s on 16 vCPUs (AMD EPYC)."]}}